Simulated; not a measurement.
{"formula": "Sc4InN3", "space_group": "P6_3/mmc", "property": "Raman spectrum", "method": {"name": "harmonic modes at Γ, from force constants by perturbation theory in r²SCAN", "program": "The DFT code, with our own scripts for the modes and their symmetries", "known_error": "In our tests on 8 metals, half of 23 measured Raman lines were met within 2.1%, but three were 13 to 15% off."}, "notes": ["Only a few kinds of bond are examined in naming a mode's motion, so it may also stretch others.", "The lines' areas aren't calculated.", "The k-points can move a metal's low modes far: in our tests a denser mesh raised one by half in one metal, and made a large imaginary one real in another."], "caution": "Some of these results are doubtful; see the notes after them.", "values": {"lines_allowed_by_symmetry": 10, "strongest_line_cm-1": null, "strongest_line_percent_of_area": null, "strongest_line_efficiency_1e-9_per_cm_per_sr": null, "total_efficiency_1e-9_per_cm_per_sr": null, "lines": [{"frequency_cm-1": 55, "symmetry": "E2g", "kinetic_energy_and_motion": "In 88%"}, {"frequency_cm-1": 122, "symmetry": "E1g", "kinetic_energy_and_motion": "Sc 87%"}, {"frequency_cm-1": 125, "symmetry": "E2g", "kinetic_energy_and_motion": "Sc 77%"}, {"frequency_cm-1": 204, "symmetry": "A1g", "kinetic_energy_and_motion": "Sc 88%"}, {"frequency_cm-1": 228, "symmetry": "E2g", "kinetic_energy_and_motion": "Sc 100%"}, {"frequency_cm-1": 228, "symmetry": "E1g", "kinetic_energy_and_motion": "Sc 100%"}, {"frequency_cm-1": 418, "symmetry": "A1g", "kinetic_energy_and_motion": "Sc 100%"}, {"frequency_cm-1": 449, "symmetry": "E2g", "kinetic_energy_and_motion": "N 86%; stretches Sc–N"}, {"frequency_cm-1": 450, "symmetry": "E1g", "kinetic_energy_and_motion": "N 87%; stretches Sc–N"}, {"frequency_cm-1": 519, "symmetry": "A1g", "kinetic_energy_and_motion": "N 88%; stretches Sc–N"}], "optical_modes_by_where_symmetry_allows_them": {"Raman": "3A1g + 3E1g + 4E2g", "infrared": "4A2u + 4E1u", "neither Raman nor infrared": "4B1g + 4B2u + 4E2u"}}, "structure": {"cell": {"a": 3.224, "c": 25.209}, "sites": [["Sc", "4e", 0, 0, 0.1492], ["Sc", "4f", "1/3", "2/3", 0.0497], ["In", "2c", "1/3", "2/3", 0.25], ["N", "2a", 0, 0, 0], ["N", "4f", "1/3", "2/3", 0.605]], "relaxed_in": "r²SCAN", "starting_structure": "a calculated one from the Open Quantum Materials Database"}, "ground_state": {"method": "r²SCAN", "program": "dft", "energy_above_hull_meV_per_atom": 0, "magnetic_order": "none"}, "notes_on_the_results": {"notes": ["In r²SCAN the crystal has no gap, so any laser would be in resonance.", "A separate calculation of its harmonic spectrum, by frozen waves, found no imaginary mode at its own wavevectors."]}, "run_times": {"this_property": ["r²SCAN DFPT Γ-point phonons with their ground state (16 atoms, 450 k-points): 16 min on 16 vCPUs (Intel Xeon)."]}}